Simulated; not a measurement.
{"film": "amorphous In–Ga oxide (In:Ga = 1:1)", "defect": "one H in an oxygen vacancy", "method": "Plane-wave PAW DFT in VASP 6.6.1, with the potentials In_d, Ga_d_GW, Zn, O and H, at 450 eV, in a periodic amorphous cell of about 72 metal atoms, made self-consistent at the one k-point (¼, ¼, ¼). Each run begins with a rough one in PBEsol, which in a charged cell gives a BRMIX warning, as it starts from neutral atoms. Every run is a single point at a structure that r²SCAN relaxed in our DFT code, in a cell that a learned potential had quenched. A defect's structure is a minimum from a search about one site. It needn't be the lowest there, nor its charge the stable one. The cell has one defect for about 100 O, and a uniform background cancels any charge. Its O are matched to the perfect film's by the least movement, which also names any vacant site, and a distance from the defect is from the nearest of that site and its H. r²SCAN and LAK are meta-GGAs, and HSE06 is a screened hybrid. A shift is a core electron's binding energy, as XPS sees it, less its element's mean in the perfect cell. An initial-state shift has no hole, and is that of the depth of r²SCAN's 1s level, for the metals too. A shift with the hole comes from the cost in total energy of taking an electron from one atom's O 1s, In 3d, Ga 2p or Zn 2p shell and out of the cell, while the valence electrons relax, without spin, and the atoms and the other core electrons are held. That cost less the 1s level's depth is set against its mean over eight O, or two atoms of that metal, drawn at random from the perfect cell, and the difference is added to the initial-state shift. A defect's cell is aligned with the perfect one on the levels of the half of the atoms that lie furthest from the defect. The atoms described are any hydroxyl's O, the nearest metal to any H on metal and, where electrons are trapped, the nearby metal or pair of metals whose spheres gain most s electrons in r²SCAN. Beside an H, those must also match the metals that hold the electrons in our DFT code. If that leaves no O or no metal, the most changed one is added, which is that within 4 Å whose 1s level the defect moves most, up or down. In, Ga and Zn count as bonded to O within 2.65, 2.35 and 2.5 Å, and to H within 2.45, 2.2 and 2.25, and H to O within 1.3.", "film's_making": "The film is modelled by 8 cubic, periodic and stoichiometric cells of 180 atoms, with no surface and no hydrogen of their own. A learned potential cooled each from a melt, at 10 K/ps from 1,900 to 700 K, at no pressure. r²SCAN relaxed the cells to zero pressure, though a cube keeps a shear stress of about 1 GPa, and aged them: it put a vacancy (neutral, and +2) or a proton at each O, or a hydride beside each metal atom, relaxed, undid that and relaxed again, and kept any form that was over 0.04 eV lower with no O–O or metal–metal bond. A wider search can still find lower ones. A sputtered or ALD film isn't made so, and its structure may differ.", "known_errors": "An initial-state shift can have the wrong sign beside a defect: in our first 450 or so defects, r²SCAN's hole added 0.4 to 1.0 eV at a hydroxyl, and took 0.3 to 1.0 eV from a metal with trapped electrons, 0.2 ± 0.1 from a hydride's metal and 0.1 ± 0.2 from an O beside a vacancy. Beside a charged defect that was alone, with no free carriers, the shifts would be roughly 0.2 eV higher for each positive charge and lower for each negative one, which can be 100% of them, and that isn't added. The few drawn atoms leave the zero of the shifts with a hole unsure by about 0.04 eV, or 8% of a shift of 0.5 eV. In five defects' cells, a cutoff of 600 eV or four k-points moved r²SCAN's shifts by at most 0.01 eV, or 2% of their mean size. Between gases, such shifts were within about 5% of those of PySCF with all electrons, though each metal had only two or three gases. No larger cell was tried, and no second code has repeated a film.", "lab_check": "Against hydroxyls' measured O 1s shifts in eight crystalline hydroxides and oxyhydroxides, r²SCAN's were 14% (0.16 eV) off on average, mostly too small, which passes our bar of 25%. LAK's and HSE06's were 12% off. In amorphous InGaZnO₄, ZnGa₂O₄ and ZnAl₂O₄, seven separations of O 1s from a metal's line, less the same in that metal's own oxide, were 92% (0.23 eV) off in r²SCAN, which misses that bar, though the sources themselves scatter by 0.1 to 0.3 eV. The shifts of metal–metal bonds in GaSe and InSe had the right sign and were 33% too small, but are too few for a test. No shift at a vacancy or a hydride was checked.", "series": "XPS shifts: single H atoms in oxygen vacancies in amorphous In–Ga oxide (In:Ga = 1:1)", "cell": {"name": "cell 8, site 73, from a later search", "atoms_with_no_defect": "In36 Ga36 O108", "side_Å": 13.16, "film's_density_g/cm³": 6.02}, "charge": "−1", "hydrogen_is": "H on metal", "metals_about_the_vacant_site_in_the_perfect_film": "In2Ga", "atoms_within_4_Å_of_the_defect_or_described_below,_by_their_numbers_in_this_cell,_xyz_in_Å": "the vacant site: -0.83 -0.91 1.65; H 179: 0.00 0.00 0.00; Ga 62: -0.63 -1.32 3.16; In 16: 0.42 -1.69 0.03; In 12: -2.73 -1.22 1.22; O 106: 0.30 -2.83 1.83; O 91: -0.16 0.60 -2.52; Ga 46: 2.44 0.81 0.52; O 95: 2.50 -0.94 0.11; O 161: -1.86 -2.24 -0.55; O 121: 1.54 1.31 2.04; O 96: -2.77 0.78 -0.30; Ga 45: 0.66 2.14 -1.85; O 166: 1.27 -1.16 3.78; O 170: -1.48 -0.16 4.49; O 97: -1.00 2.63 -1.07; Ga 47: -1.94 1.08 -2.07; O 83: 2.20 2.10 -0.81; O 89: -2.70 -3.53 1.85; O 99: -0.83 -2.69 4.42; O 162: -3.84 -0.12 2.75; O 176: -1.07 2.33 2.48; In 35: -2.14 2.51 0.73; O 137: 0.98 -3.23 -1.20; In 2: -2.51 1.49 3.83; Ga 64: 1.76 0.59 3.76; In 5: -1.30 -4.27 3.20; In 8: 2.29 -2.85 2.60; Ga 58: -2.35 -2.13 -2.36", "about_this_form": ["In r²SCAN this form's highest filled level lies over the conduction edge or within 0.3 eV of it, so in a larger cell the band may take its electrons.", "Its H is bonded as at charge +1, and metals nearby trap the two further electrons. Except in Ga-rich films with no In, such forms nearly always lie over their site's form at +1 in HSE06, even with the Fermi level at the conduction edge."], "atoms": [{"line": "O 1s of atom 170", "is": "the most changed O within 4 Å", "neighbours_(and_how_many_O_each_metal_has)": "Ga at 1.86 Å (4 O), Ga at 1.96 Å (4 O), In at 2.06 Å (6 O)", "from_the_defect_Å": 3.01, "in_the_perfect_film": "Ga at 1.84 Å (4 O), Ga at 1.88 Å (4 O), In at 2.07 Å (6 O)", "moved_from_there_Å": 0.18, "initial-state_shift_in_r²SCAN_eV": -0.37, "of_which_the_change_from_the_perfect_film_eV": -0.39, "shift_with_the_hole_eV": {"r²SCAN": -0.5, "LAK": -0.54, "HSE06": -0.53}}, {"line": "In 3d of atom 16", "is": "the nearest metal to an H on metal", "neighbours": "O at 2.05, 2.14, 2.20 and 2.42 Å; H at 1.74 Å; nearest metal Ga at 3.24 Å", "from_the_defect_Å": 1.74, "in_the_perfect_film": "O at 2.05, 2.11, 2.13, 2.15 and 2.37 Å; nearest metal In at 3.26 Å", "moved_from_there_Å": 0.47, "initial-state_shift_in_r²SCAN_eV": 0.04, "of_which_the_change_from_the_perfect_film_eV": -0.25, "shift_with_the_hole_eV": {"r²SCAN": -0.11, "LAK": -0.16, "HSE06": -0.14}}, {"line": "In 3d of atom 12", "is": "a metal with a share of the trapped electrons", "neighbours": "O at 2.18, 2.22, 2.31, 2.40 and 2.51 Å; nearest metal Ga at 2.86 Å", "from_the_defect_Å": 1.98, "in_the_perfect_film": "O at 2.08, 2.16, 2.16, 2.17, 2.33 and 2.38 Å; nearest metal In at 3.25 Å", "moved_from_there_Å": 0.24, "s_electrons_gained_in_r²SCAN": 0.13, "initial-state_shift_in_r²SCAN_eV": 0.38, "of_which_the_change_from_the_perfect_film_eV": 0.22, "shift_with_the_hole_eV": {"r²SCAN": -0.23, "LAK": -0.23, "HSE06": -0.28}}, {"line": "Ga 2p of atom 62", "is": "a metal with a share of the trapped electrons", "neighbours": "O at 1.88, 1.96, 2.00 and 2.22 Å; nearest metal In at 2.86 Å", "from_the_defect_Å": 1.57, "in_the_perfect_film": "O at 1.83, 1.83, 1.84 and 1.89 Å; nearest metal Ga at 2.93 Å", "moved_from_there_Å": 0.37, "s_electrons_gained_in_r²SCAN": 0.07, "initial-state_shift_in_r²SCAN_eV": -0.19, "of_which_the_change_from_the_perfect_film_eV": -0.11, "shift_with_the_hole_eV": {"r²SCAN": -0.88, "LAK": -0.92, "HSE06": -0.92}}], "other_atoms_within_4_Å": {"columns": "the atom (and its neighbours), its distance from the defect in Å, its initial-state shift in r²SCAN, and the change in that from the perfect film, in eV", "rows": ["O 106 (In3Ga, was In3) 2.24 -0.22 0.06", "O 91 (InGa2) 2.60 0.05 -0.14", "Ga 46 (4 O) 2.62 0.16 -0.02", "O 95 (InGa2) 2.67 -0.34 -0.30", "O 161 (In3Ga) 2.78 0.31 -0.25", "O 121 (InGa2) 2.87 0.36 0.01", "O 96 (In3Ga) 2.89 0.50 -0.13", "Ga 45 (4 O) 2.91 0.27 0.06", "O 166 (In2Ga2, was InGa2) 3.00 0.21 -0.23", "O 97 (InGa3, was InGa2) 3.01 -0.10 0.07", "Ga 47 (5 O) 3.04 0.07 -0.04", "O 83 (Ga3) 3.15 0.92 0.01", "O 89 (In4) 3.23 0.33 -0.10", "O 99 (In2Ga) 3.29 -0.61 -0.33", "O 162 (In3Ga, was In2Ga) 3.30 -0.23 -0.05", "O 176 (In3) 3.35 -0.29 0.01", "In 35 (5 O) 3.38 -0.09 0.02", "O 137 (InGa2) 3.58 -0.08 -0.04", "In 2 (6 O) 3.65 0.08 -0.13", "Ga 64 (4 O) 3.66 -0.10 -0.02", "In 5 (5 O) 3.73 0.07 0.10", "In 8 (6 O) 3.79 0.03 -0.10", "Ga 58 (4 O, was 5 O) 3.95 0.06 -0.04"]}, "initial-state_shifts_in_r²SCAN_of_the_cell's_107_O": {"mean_change_from_the_perfect_film_of_the_15_within_4_Å_eV": -0.12, "greatest_eV": {"here": 0.92, "at_the_same_sites_in_the_perfect_film": 0.91}, "number_over_+0.8_eV": {"here": 3, "at_the_same_sites_in_the_perfect_film": 3}}, "rough_addition_to_the_shifts_beside_the_defect_if_it_were_alone,_with_no_background_or_free_carriers,_as_a_point_charge_in_the_film's_calculated_static_permittivity_eV": -0.2, "mean_seconds_for_one_hole_on_16_vCPUs,_with_the_last_two_starting_from_r²SCAN's_orbitals": {"the start in PBEsol": 290, "r²SCAN": 472, "LAK": 620, "HSE06": 3122}, "run_times": ["r²SCAN ground state, with core levels and field gradients, in VASP, 2 runs (180 atoms): 681 to 702 s each on 16 vCPUs (AMD EPYC, Intel Xeon).", "single points with a core hole in r²SCAN, then LAK, then HSE06, in VASP, 4 runs (180 atoms): 3,918 to 5,258 s each on 16 vCPUs (AMD EPYC, Intel Xeon).", "LAK ground state, with core levels and field gradients, in VASP (180 atoms): 780 s on 16 vCPUs (Intel Xeon).", "HSE06 ground state, with core levels and field gradients, in VASP (180 atoms): 2,064 s on 16 vCPUs (Intel Xeon)."]}